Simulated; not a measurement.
{"formula": "Pd6BP", "space_group": "P-31c", "property": "plasma frequency and Fermi velocity", "method": {"name": "r²SCAN", "program": "The DFT code and BoltzTraP2 26.3.1", "known_error": "In our tests on 28 metals, its plasma frequencies missed the measured ones by 13% in the median and were mostly too high, most of all in the magnets Fe and FeSn, at 1.7 and 2.6 times the measured."}, "notes": ["BoltzTraP2 interpolated the bands from 832 irreducible k-points. The sums over the Fermi surface are at 300 K, without spin–orbit coupling. The plasma frequency is Drude's, unscreened. All electrons are taken to have one mean free path λ, which isn't calculated. Correlations that make electrons heavier are left out."], "values": {"plasma_frequency_eV": 3.09, "rms_fermi_velocity_1e5_m_per_s": 3.58, "resistivity_times_mean_free_path_1e-16_ohm_m2": 21.5, "lowest_plasma_frequency_eV": 3.06, "highest_plasma_frequency_eV": 3.15, "resistivity_times_mean_free_path_along_best_axis_1e-16_ohm_m2": 20.0, "resistivity_times_mean_free_path_along_worst_axis_1e-16_ohm_m2": 25.3}, "structure": {"cell": {"a": 5.262, "c": 9.622}, "sites": [["Pd", "12i", 0.0356, 0.3462, 0.6206], ["B", "2b", 0, 0, 0], ["P", "2c", "1/3", "2/3", 0.25]], "relaxed_in": "r²SCAN", "starting_structure": "a calculated one from the Alexandria database"}, "ground_state": {"method": "r²SCAN", "program": "dft", "energy_above_hull_meV_per_atom": 35, "magnetic_order": "none"}, "notes_on_the_results": {"notes": ["The plasma frequency is 3.06 eV in the ab plane and 3.15 along c, with a root mean square of 3.09. On their own k-mesh, these sums have 0.41 states per eV and atom at the Fermi level.", "The resistivity times λ is 20.0 × 10⁻¹⁶ Ω m² in the ab plane and 25.3 along c, with a harmonic mean of 21.5."]}, "run_times": {"this_property": ["r²SCAN single point with band energies, 8 runs (16 atoms, 256 k-points): from 13 s (bands at 50 k-points) to 52 s (bands at 320 k-points) on 16 vCPUs, summing to 3.8 min.", "BoltzTraP2, band interpolation and Boltzmann transport, 4 runs (16 atoms, 6 bands): from 3 s (50 irreducible k-points) to 7 s (832 irreducible k-points) on 4 vCPUs (Intel Xeon), summing to 19 s.", "Together these used 62 vCPU-minutes."]}}